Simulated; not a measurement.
{"formula": "Cu2Ga2SeS3", "space_group": "C2", "property": "band gap", "method": {"name": "HSE06, without phonons or spin–orbit coupling, but for the values that name the coupling", "program": "dft", "known_error": "In our tests on 80 compounds of Cu or Ag, HSE06 missed the measured gap by 0.35 eV on average, and was usually too narrow."}, "structure": {"cell": {"a": 11.927, "b": 5.38, "c": 5.398, "beta": 116.68}, "sites": [["Cu", "4c", 0.1324, 0, 0.868], ["Ga", "4c", 0.1267, 0.4803, 0.3825], ["Se", "2a", 0, 0.7442, 0], ["S", "2b", 0, 0.2351, 0.5], ["S", "4c", 0.2498, 0.2353, 0.2522]], "relaxed_in": "r²SCAN", "starting_structure": "a calculated one from the Open Quantum Materials Database"}, "values": {"band_gap_eV": 1.94, "gap_type": "direct", "valence_top_at": "Γ", "conduction_bottom_at": "Γ", "least_direct_gap_eV": 1.94, "band_gap_with_spin_orbit_eV": 1.94}, "measured": ["Measured on CuGaS1.5Se0.5 (alloy, I-42d): band gap 2.29 eV (experimental value quoted from Samanta).", "Measured on CuGaS1.5Se0.5 (alloy, I-42d): optical gap 2.14 eV (absorption).", "Measured on CuGaS1.5Se0.5 (alloy, I-42d): optical gap 2.14 eV (temperature not clearly stated, probably 77 K, absorption)."], "ground_state": {"method": "r²SCAN", "program": "dft", "energy_above_hull_meV_per_atom": 5, "band_gap_eV": 1.07, "magnetic_order": "none"}, "notes_on_the_results": {"notes": ["Spin–orbit coupling doesn't change the gap in r²SCAN on this structure, and so is taken not to change HSE06's."]}, "run_times": {"this_property": ["HSE06 single point (8 atoms, 5×5×5 k-mesh): 52 s on 16 vCPUs (AMD EPYC).", "r²SCAN+SOC single point with band energies (8 atoms, 60 k-points, with a search for the band edges): 70 s on 16 vCPUs (Intel Xeon).", "Together these used 33 vCPU-minutes.", "Of these, the runs added for a study of the band edges with spin–orbit coupling used 19 vCPU-minutes."]}}